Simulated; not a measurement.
{"formula": "BaCa2Ti2H14", "space_group": "I4/mmm", "property": "Seebeck coefficient against doping and temperature", "of": {"carriers": "holes"}, "method": {"name": "Boltzmann equation at a constant relaxation time, on HSE06's bands with spin–orbit coupling, as our own script fitted them to its levels and r²SCAN's", "program": "The DFT code and BoltzTraP2 26.3.1", "known_error": "In our only tests with gaps over 1 eV in r²SCAN, on three oxides and TiCoSb, whose gaps reach 2.2 eV, it fell short of all 14 measured coefficients, typically by a third."}, "notes": ["BoltzTraP2 interpolated the bands from 77 k-points that symmetry leaves distinct, and misses further points near the edges by about 1 meV.", "Each mass is that of one parabolic band with as many holes and the same conductivity or Seebeck coefficient.", "While one sign of carrier conducts, the coefficient depends on how the relaxation time changes with energy, and not on its length. The second set of values has scattering in proportion to the density of states, which in doped crystals missed measurements by more, nearly always falling short, and sometimes had the wrong sign.", "The highest power factor is sought among the dopings of 10¹⁷ to 10²¹ per cm³ that give the coefficient the carriers' own sign, and leave the Fermi level within 0.5 eV of the gap.", "Doping only moves the Fermi level in the static crystal's bands, which is crude at 10²¹ per cm³. Phonon drag and polarons are left out, and whether the crystal can be so doped or so heated isn't calculated.", "The remaining notes are on the crystal's structure and ground state.", "The gap in r²SCAN is typically 20 to 30% too narrow, by our tests."], "caution": "Some of these results are doubtful; see the notes after them.", "structure": {"cell": {"a": 5.191, "c": 13.646}, "sites": [["Ba", "2a", 0, 0, 0], ["Ca", "4d", 0, 0.5, 0.25], ["Ti", "4e", 0, 0, 0.4039], ["H", "4e", 0, 0, 0.2703], ["H", "8j", 0.2392, 0.5, 0], ["H", "16m", 0.2345, 0.2345, 0.3585]], "relaxed_in": "r²SCAN", "starting_structure": "a calculated one from the Open Quantum Materials Database"}, "values": {"net_doping_per_cm3": [1e+18, 1e+19, 1e+20, 1e+21], "seebeck_coefficient_microvolt_per_K": {"300 K": [594, 396, 198, 38], "600 K": [654, 456, 257, 72], "900 K": [688, 490, 292, 100]}, "seebeck_coefficient_with_scattering_by_density_of_states_microvolt_per_K": {"300 K": [590, 392, 195, 34], "600 K": [649, 451, 252, 65], "900 K": [681, 482, 284, 88]}, "seebeck_coefficient_by_axis_microvolt_per_K": {"a": {"300 K": [594, 396, 198, 38], "600 K": [654, 456, 257, 72], "900 K": [688, 490, 292, 100]}, "c": {"300 K": [477, 278, 80, 33], "600 K": [563, 366, 177, 162], "900 K": [682, 492, 314, 272]}}, "conductivity_over_relaxation_time_1e18_per_ohm_m_s": {"300 K": [0.022, 0.22, 2.2, 21], "600 K": [0.021, 0.21, 2.1, 20], "900 K": [0.021, 0.21, 2.1, 20]}, "conductivity_over_relaxation_time_by_axis_1e18_per_ohm_m_s": {"a": {"300 K": [0.033, 0.33, 3.3, 31], "600 K": [0.032, 0.32, 3.2, 30], "900 K": [0.031, 0.31, 3.1, 30]}, "c": {"300 K": [1.9e-05, 0.00018, 0.0011, 0.0022], "600 K": [7.8e-06, 7.7e-05, 0.00062, 0.0033], "900 K": [5.9e-06, 5.9e-05, 0.00054, 0.0058]}}, "fermi_level_below_the_valence_band_top_eV": {"300 K": [-0.13, -0.07, 0.0, 0.19], "600 K": [-0.29, -0.17, -0.04, 0.18], "900 K": [-0.47, -0.29, -0.1, 0.17]}, "conductivity_mass_in_electron_masses": {"300 K": [1.3, 1.3, 1.3, 1.4], "600 K": [1.3, 1.3, 1.3, 1.4], "900 K": [1.4, 1.4, 1.4, 1.4]}, "seebeck_mass_in_electron_masses": {"300 K": [2.2, 2.2, 2.0, 1.3], "600 K": [1.7, 1.7, 1.7, 1.2], "900 K": [1.5, 1.5, 1.5, 1.2]}, "highest_power_factor_over_relaxation_time_1e10_W_per_m_K2_s": {"300 K": 8.8, "600 K": 17, "900 K": 25}, "doping_at_that_power_factor_per_cm3": {"300 K": 1e+20, "600 K": 3e+20, "900 K": 4e+20}, "seebeck_coefficient_at_that_power_factor_microvolt_per_K": {"300 K": 169, "600 K": 169, "900 K": 171}, "gap_of_these_bands_eV": 2.3}, "ground_state": {"method": "r²SCAN", "program": "dft", "energy_above_hull_meV_per_atom": 0, "magnetic_order": "none"}, "notes_on_the_results": {"notes": ["The bands are r²SCAN's, corrected by a fit to HSE06's own levels at 51 k-points. Near the edges the fit misses a point that is left out of it by about 2 meV, on average.", "The bands have a gap of 2.30 eV, against a gap of 1.73 eV in r²SCAN with spin–orbit coupling.", "Within 0.3 eV of their top, the valence bands have maxima at the zone-boundary point k = (0.5, 0.5, 0.5) (one valley). Here k is in the reciprocal axes of the conventional cell. Valleys with a barrier of under 15 meV between them count as one.", "The values without an axis are for grains of all orientations side by side. It can conduct under 5% as well along c as it does at best, so the coefficient there is of little use."]}, "run_times": {"this_property": ["r²SCAN+SOC single point with band energies, 3 runs (19 atoms, 75 k-points): from 9 s (bands at 8 k-points) to 19 s (bands at 90 k-points) on 16 vCPUs (AMD EPYC), summing to 38 s.", "Gaussian-process model of a hybrid's correction to the bands, 3 runs: 1 s each on 4 vCPUs (AMD EPYC), summing to 3 s.", "HSE06+SOC single point with band energies, 2 runs (19 atoms, 32 k-points, light settings): 62 s (bands at 24 k-points) and 72 s (bands at 19 k-points) on 16 vCPUs (AMD EPYC).", "BoltzTraP2, band interpolation and Boltzmann transport (19 atoms, 5 bands, 77 irreducible k-points): 4 s on 4 vCPUs (AMD EPYC).", "BoltzTraP2, band interpolation and search for valleys (19 atoms, 5 bands, 77 irreducible k-points): 3 s on 4 vCPUs (AMD EPYC).", "Together these used 47 vCPU-minutes."]}}